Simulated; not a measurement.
{"formula": "Ba2MnNbO6", "space_group": "I4/mmm", "property": "electronic permittivity and Born charges", "method": {"name": "HSE06 perturbation theory, with the ions held, on the structure from r²SCAN+U (U = 1.7 eV on Mn), in its magnetic order and averaged over that order's domains", "program": "dft", "known_error": "In our tests of HSE06 on 15 magnetic insulators, beside four in which it gave no value or didn't finish, the electronic permittivity was typically 6% from the measured one, and no crystal's mean error was much over 10%, except in two compounds of Eu, whose values were 20 and 51% too high."}, "notes": ["The indices and the reflectance, at normal incidence, hold well below the gap and above the vibrations, and the polarisability is by Clausius and Mossotti's relation. A single permittivity is a mean over directions, and the single index and the reflectance follow from the mean electronic permittivity. The principal indices are listed lowest first, and the birefringence is their spread.", "Tensors have x along a and y in the plane of a and b, and a Born tensor is that of the atom at its site's listed position, with a row for each direction of the field. An element's sites are numbered in the structure's order.", "The structure's stability wasn't tested in HSE06.", "The remaining notes are on the crystal's structure and ground state.", "In our tests on oxides, the gap in r²SCAN with a U missed measured ones by 0.5 eV on average, and was about as often too wide as too narrow.", "r²SCAN+U can choose the wrong magnetic order, or give one to a crystal that really has none."], "caution": "Some of these results are doubtful; see the notes after them.", "values": {"electronic_permittivity": 4.94, "refractive_index": 2.22, "principal_refractive_indices": [2.12, 2.271, 2.271], "birefringence": 0.15, "reflectance_below_the_gap": 0.144, "electronic_polarisability_Å3_per_formula_unit": 18.2, "electronic_permittivity_tensor": [[5.16, 0, 0], [0, 5.16, 0], [0, 0, 4.5]], "born_charges_e": [{"site": "Ba", "mean": 2.77, "tensor": [[2.76, 0, 0], [0, 2.76, 0], [0, 0, 2.79]]}, {"site": "Mn", "mean": 4.34, "tensor": [[4.8, 0, 0], [0, 4.8, 0], [0, 0, 3.42]]}, {"site": "Nb", "mean": 7.39, "tensor": [[7.71, 0, 0], [0, 7.71, 0], [0, 0, 6.74]]}, {"site": "O1", "mean": -2.83, "tensor": [[-2.13, 0, 0], [0, -2.13, 0], [0, 0, -4.25]]}, {"site": "O2", "mean": -2.9, "tensor": [[-3.45, -1.72, 0], [-1.72, -3.45, 0], [0, 0, -1.81]]}]}, "structure": {"cell": {"a": 5.6, "c": 8.588}, "sites": [["Ba", "4d", 0, 0.5, 0.25], ["Mn", "2a", 0, 0, 0], ["Nb", "2b", 0, 0, 0.5], ["O", "4e", 0, 0, 0.2709], ["O", "8h", 0.2458, 0.2458, 0]], "relaxed_in": "r²SCAN+U (U = 1.7 eV on Mn)", "starting_structure": "a calculated one from the Materials Project"}, "ground_state": {"method": "r²SCAN+U", "program": "dft", "energy_above_hull_meV_per_atom": 1, "magnetic_order": "antiferromagnetic"}, "notes_on_the_results": {"notes": ["Where the gap without exact exchange is narrow or closed, as it is here, HSE06's electronic permittivity can be far off."]}, "run_times": {"this_property": ["HSE06 single point (20 atoms, 32 k-points, spin-polarised): 3.5 min on 16 vCPUs (Intel Xeon).", "HSE06 DFPT permittivity and Born charges with their ground state (20 atoms, 32 k-points, further k-points of its own for the field's response, spin-polarised): 6.7 min on 32 vCPUs (Intel Xeon).", "Together these used 4.5 vCPU-hours."]}}